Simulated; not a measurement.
{"film": "amorphous In–Ga–Zn oxide (In:Ga:Zn = 3:2:1)", "defect": "one added H", "method": "Plane-wave PAW DFT in VASP 6.6.1, with the potentials In_d, Ga_d_GW, Zn, O and H, at 450 eV, in a periodic amorphous cell of about 72 metal atoms, made self-consistent at the one k-point (¼, ¼, ¼). Each run begins with a rough one in PBEsol, which in a charged cell gives a BRMIX warning, as it starts from neutral atoms. Every run is a single point at a structure that r²SCAN relaxed in our DFT code, in a cell that a learned potential had quenched. A defect's structure is a minimum from a search about one site. It needn't be the lowest there, nor its charge the stable one. The cell has one defect for about 100 O, and a uniform background cancels any charge. Its O are matched to the perfect film's by the least movement, which also names any vacant site, and a distance from the defect is from the nearest of that site and its H. r²SCAN and LAK are meta-GGAs, and HSE06 is a screened hybrid. A shift is a core electron's binding energy, as XPS sees it, less its element's mean in the perfect cell. An initial-state shift has no hole, and is that of the depth of r²SCAN's 1s level, for the metals too. A shift with the hole comes from the cost in total energy of taking an electron from one atom's O 1s, In 3d, Ga 2p or Zn 2p shell and out of the cell, while the valence electrons relax, without spin, and the atoms and the other core electrons are held. That cost less the 1s level's depth is set against its mean over eight O, or two atoms of that metal, drawn at random from the perfect cell, and the difference is added to the initial-state shift. A defect's cell is aligned with the perfect one on the levels of the half of the atoms that lie furthest from the defect. The atoms described are any hydroxyl's O, the nearest metal to any H on metal and, where electrons are trapped, the nearby metal or pair of metals whose spheres gain most s electrons in r²SCAN. Beside an H, those must also match the metals that hold the electrons in our DFT code. If that leaves no O or no metal, the most changed one is added, which is that within 4 Å whose 1s level the defect moves most, up or down. In, Ga and Zn count as bonded to O within 2.65, 2.35 and 2.5 Å, and to H within 2.45, 2.2 and 2.25, and H to O within 1.3.", "film's_making": "The film is modelled by 8 cubic, periodic and stoichiometric cells of 174 atoms, with no surface and no hydrogen of their own. A learned potential cooled each from a melt, at 10 K/ps from 1,900 to 700 K, at no pressure. r²SCAN relaxed the cells to zero pressure, though a cube keeps a shear stress of about 1 GPa, and aged them: it put a vacancy (neutral, and +2) or a proton at each O, or a hydride beside each metal atom, relaxed, undid that and relaxed again, and kept any form that was over 0.04 eV lower with no O–O or metal–metal bond. A wider search can still find lower ones. A sputtered or ALD film isn't made so, and its structure may differ.", "known_errors": "An initial-state shift can have the wrong sign beside a defect: in our first 450 or so defects, r²SCAN's hole added 0.4 to 1.0 eV at a hydroxyl, and took 0.3 to 1.0 eV from a metal with trapped electrons, 0.2 ± 0.1 from a hydride's metal and 0.1 ± 0.2 from an O beside a vacancy. Beside a charged defect that was alone, with no free carriers, the shifts would be roughly 0.2 eV higher for each positive charge and lower for each negative one, which can be 100% of them, and that isn't added. The few drawn atoms leave the zero of the shifts with a hole unsure by about 0.04 eV, or 8% of a shift of 0.5 eV. In five defects' cells, a cutoff of 600 eV or four k-points moved r²SCAN's shifts by at most 0.01 eV, or 2% of their mean size. Between gases, such shifts were within about 5% of those of PySCF with all electrons, though each metal had only two or three gases. No larger cell was tried, and no second code has repeated a film.", "lab_check": "Against hydroxyls' measured O 1s shifts in eight crystalline hydroxides and oxyhydroxides, r²SCAN's were 14% (0.16 eV) off on average, mostly too small, which passes our bar of 25%. LAK's and HSE06's were 12% off. In amorphous InGaZnO₄, ZnGa₂O₄ and ZnAl₂O₄, seven separations of O 1s from a metal's line, less the same in that metal's own oxide, were 92% (0.23 eV) off in r²SCAN, which misses that bar, though the sources themselves scatter by 0.1 to 0.3 eV. The shifts of metal–metal bonds in GaSe and InSe had the right sign and were 33% too small, but are too few for a test. No shift at a vacancy or a hydride was checked.", "series": "XPS shifts: added H atoms in amorphous In–Ga–Zn oxide (In:Ga:Zn = 3:2:1)", "cell": {"name": "cell 2, site 170", "atoms_with_no_defect": "In36 Ga24 Zn12 O102", "side_Å": 13.08, "film's_density_g/cm³": 6.15}, "charge": "−1", "hydrogen_is": "H on metal", "atoms_within_4_Å_of_the_defect_or_described_below,_by_their_numbers_in_this_cell,_xyz_in_Å": "H 174: 0.00 0.00 0.00; Ga 52: 0.30 0.51 1.45; O 164: -0.44 -2.38 0.19; In 25: -1.02 -1.50 -1.71; O 112: 0.27 2.56 0.40; O 97: -0.64 0.55 -2.49; O 107: -2.27 1.31 -0.24; In 33: 0.45 2.08 -1.61; O 75: -0.14 -0.98 2.60; O 162: 2.13 0.53 1.81; O 168: 2.31 1.10 -1.41; O 166: -0.83 1.67 2.47; Ga 49: 1.30 -2.91 0.36; O 77: 2.69 -1.84 -0.30; Ga 47: -1.62 2.72 0.96; O 170: 0.80 -1.78 -2.83; In 28: 2.52 -0.84 -2.24; In 0: -1.59 -2.37 2.08; In 14: -3.67 -0.19 0.24; O 78: -3.14 -1.38 -1.37; O 147: -3.06 -0.57 2.24", "about_this_form": ["This form came from a search for H on metal, which usually isn't the lowest at this charge: in r²SCAN a hydroxyl beside a metal–metal bond is often lower.", "The film doesn't go back once this defect is undone, so its changes include a lasting rearrangement."], "atoms": [{"line": "O 1s of atom 164", "is": "the most changed O within 4 Å", "neighbours_(and_how_many_O_each_metal_has)": "Ga at 1.83 Å (4 O), In at 2.18 Å (5 O), In at 2.21 Å (5 O)", "from_the_defect_Å": 2.43, "in_the_perfect_film": "Ga at 1.90 Å (4 O), Ga at 1.90 Å (4 O), In at 2.21 Å (6 O)", "moved_from_there_Å": 1.16, "initial-state_shift_in_r²SCAN_eV": 0.0, "of_which_the_change_from_the_perfect_film_eV": -0.76, "shift_with_the_hole_eV": {"r²SCAN": 0.01, "LAK": 0.03, "HSE06": 0.05}}, {"line": "Ga 2p of atom 52", "is": "the nearest metal to an H on metal", "neighbours": "O at 1.87, 1.91, 1.93 and 2.31 Å; H at 1.56 Å; nearest metal Ga at 2.97 Å", "from_the_defect_Å": 1.56, "in_the_perfect_film": "O at 1.84, 1.85, 1.87 and 1.90 Å; nearest metal Ga at 3.05 Å", "moved_from_there_Å": 0.59, "initial-state_shift_in_r²SCAN_eV": 0.0, "of_which_the_change_from_the_perfect_film_eV": -0.35, "shift_with_the_hole_eV": {"r²SCAN": -0.2, "LAK": -0.18, "HSE06": -0.25}}], "other_atoms_within_4_Å": {"columns": "the atom (and its neighbours), its distance from the defect in Å, its initial-state shift in r²SCAN, and the change in that from the perfect film, in eV", "rows": ["In 25 (5 O, was 6 O) 2.49 0.21 0.21", "O 112 (InGa2Zn, was InGaZn) 2.60 -0.15 0.34", "O 97 (In2Ga) 2.63 0.27 0.17", "O 107 (InGa2) 2.63 -0.17 -0.03", "In 33 (4 O) 2.67 0.20 0.11", "O 75 (InGa2) 2.78 -0.22 -0.35", "O 162 (In2Ga) 2.84 0.06 -0.16", "O 168 (In3) 2.92 0.21 0.09", "O 166 (InGa3, was InGa2) 3.09 0.01 0.13", "Ga 49 (4 O) 3.21 0.54 -0.23", "O 77 (In3Ga) 3.27 0.50 0.19", "Ga 47 (6 O) 3.31 -0.28 0.20", "O 170 (In2Ga) 3.44 0.03 0.14", "In 28 (5 O) 3.48 0.18 0.10", "In 0 (5 O, was 4 O) 3.53 0.08 -0.07", "In 14 (5 O) 3.69 0.37 0.07", "O 78 (In3Zn) 3.70 0.44 0.24", "O 147 (In3Ga) 3.84 0.61 -0.06"]}, "initial-state_shifts_in_r²SCAN_of_the_cell's_102_O": {"mean_change_from_the_perfect_film_of_the_12_within_4_Å_eV": 0.0, "greatest_eV": {"here": 0.92, "at_the_same_sites_in_the_perfect_film": 0.97}, "number_over_+0.8_eV": {"here": 2, "at_the_same_sites_in_the_perfect_film": 3}}, "rough_addition_to_the_shifts_beside_the_defect_if_it_were_alone,_with_no_background_or_free_carriers,_as_a_point_charge_in_the_film's_calculated_static_permittivity_eV": -0.18, "mean_seconds_for_one_hole_on_16_vCPUs,_with_the_last_two_starting_from_r²SCAN's_orbitals": {"the start in PBEsol": 228, "r²SCAN": 394, "LAK": 454, "HSE06": 2264}, "run_times": ["r²SCAN ground state, with core levels and field gradients, in VASP, 2 runs (174 to 175 atoms): 571 to 671 s each on 16 vCPUs (Intel Xeon).", "single points with a core hole in r²SCAN, then LAK, then HSE06, in VASP, 2 runs (175 atoms): 2,566 to 4,119 s each on 16 vCPUs (Intel Xeon).", "LAK ground state, with core levels and field gradients, in VASP (175 atoms): 2,223 s on 16 vCPUs (AMD EPYC).", "HSE06 ground state, with core levels and field gradients, in VASP (175 atoms): 2,816 s on 16 vCPUs (AMD EPYC)."]}